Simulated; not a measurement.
{"formula": "Sc4Rh3Ge", "space_group": "Pmmm", "property": "relaxed structure and formation energy", "method": {"name": "r²SCAN", "program": "dft", "known_error": "On alloys and other crystals with few anions or none in our tests, it missed measured formation enthalpies by 0.05 eV per atom and volumes by 1.5% on average. Its competing phases and elements may have used any of our builds. Put on one zero, their energies agreed within 0.13 meV per atom in nine of ten, but about one magnetic run in fifty ended in another state."}, "notes": ["A learned potential took the relaxation's first steps, and DFT finished it. No distortion of lower symmetry was looked for, except any that an order of spins or orbitals brings, so the crystal may be unstable against one.", "The hull is built from a list of measured and predicted phases of these elements, in the same method. Most of those were relaxed by a learned potential and then loosely by DFT, which in a few left the potential's cell as it was.", "In our tests the cohesive energies of 22 transition metals missed by 0.4 eV per atom on average, and a compound carries its elements' errors in proportion.", "The states at the Fermi level are averaged over about 0.1 eV.", "A label such as Sc1 counts that element's sites, in the structure's order.", "The formation energy is relative to hcp Sc (ferromagnetic in r²SCAN, unlike the real metal; the moments lower that metal by about 40 meV per Sc atom), fcc Rh and diamond Ge.", "Our list of phases has no other structure of this formula, so none was compared."], "values": {"formation_energy_eV_per_atom": -0.958, "energy_above_hull_meV_per_atom": 83, "cohesive_energy_eV_per_atom": 5.5, "band_gap_eV": 0.0, "states_at_fermi_level_per_eV_per_atom": 0.39, "unenhanced_sommerfeld_coefficient_mJ_per_K2_per_mol_of_atoms": 0.92, "density_g_per_cm3": 6.82, "volume_Å3_per_atom": 17.08, "magnetic_order": "none", "dimensions_of_bonding": 3, "is_polar": false, "nearest_neighbours_Å": {"Sc–Rh": 2.76, "Sc–Ge": 2.8}, "neighbours": {"Sc1": "8 Rh (4 at 2.80 and 4 at 2.81 Å) and 6 Sc (4 at 3.19 and 2 at 3.25 Å)", "Sc2": "4 Ge at 2.80 Å, 4 Rh at 2.82 Å and 6 Sc (2 at 3.25 and 4 at 3.29 Å)", "Sc3": "6 Rh (2 at 2.76 and 4 at 2.81 Å), 2 Ge at 2.87 Å and 6 Sc (2 at 3.19, 2 at 3.25 and 2 at 3.29 Å)", "Rh1": "8 Sc (4 at 2.76 and 4 at 2.80 Å) and 6 Rh (4 at 3.24 and 2 at 3.25 Å)", "Rh2": "8 Sc (6 at 2.81 and 2 at 2.82 Å), 4 Rh (2 at 3.24 and 2 at 3.25 Å) and 2 Ge at 3.24 Å", "Ge": "8 Sc (4 at 2.80 and 4 at 2.87 Å), 4 Rh at 3.24 Å and 2 Ge at 3.25 Å"}, "lowest_mixture_of_other_formulas": [{"formula": "ScRh", "space_group": "Pm-3m", "share_of_atoms": 0.688, "formation_energy_eV_per_atom": -1.075, "structure_is_from": "the Materials Project"}, {"formula": "Sc4Ge3", "space_group": "I-43d", "share_of_atoms": 0.219, "formation_energy_eV_per_atom": -0.928, "structure_is_from": "OQMD"}, {"formula": "ScRhGe", "space_group": "P-62m", "share_of_atoms": 0.094, "formation_energy_eV_per_atom": -1.055, "structure_is_from": "the Materials Project"}], "energy_above_that_mixture_meV_per_atom": 83}, "structure": {"cell": {"a": 3.252, "b": 4.569, "c": 9.196}, "sites": [["Sc", "1a", 0, 0, 0], ["Sc", "1c", 0, 0, 0.5], ["Sc", "2r", 0, 0.5, 0.2427], ["Rh", "1f", 0.5, 0.5, 0], ["Rh", "2s", 0.5, 0, 0.2499], ["Ge", "1h", 0.5, 0.5, 0.5]], "relaxed_in": "r²SCAN", "before_relaxation": {"source": "a calculated one from the Alexandria database", "space_group": "Pmmm", "cell": {"a": 3.251, "b": 4.612, "c": 9.264}, "sites": [["Sc", "1a", 0, 0, 0], ["Sc", "1c", 0, 0, 0.5], ["Sc", "2r", 0, 0.5, 0.2426], ["Rh", "1f", 0.5, 0.5, 0], ["Rh", "2s", 0.5, 0, 0.2507], ["Ge", "1h", 0.5, 0.5, 0.5]]}}, "notes_on_the_results": {"notes": ["No lower state came from starting with parallel spins."]}, "run_times": {"relaxation_and_ground_state": ["The learned potential PET-MAD, first guess at the structure, which DFT may not use (8 atoms): 16 s on 4 vCPUs (AMD EPYC).", "r²SCAN single point, 5 runs (8 atoms): from 10 s (240 k-points, light settings) to 21 s (640 k-points) on 4 vCPUs (AMD EPYC), summing to 78 s.", "r²SCAN relaxation, 2 runs (8 atoms): 8 s (288 k-points, 6 steps) and 12 s (640 k-points, 5 steps) on 16 vCPUs (AMD EPYC).", "r²SCAN single point with band energies (8 atoms, 324 k-points, bands at 269 k-points): 9 s on 16 vCPUs (AMD EPYC).", "Together these used 14 vCPU-minutes."]}}